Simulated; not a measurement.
{"formula": "CaY2CSb", "space_group": "P4/mmm", "property": "Mössbauer parameters", "of": {"nucleus": "121Sb"}, "method": {"name": "r²SCAN", "program": "dft", "known_error": "In our tests its isomer shifts missed 16 measured ones by 0.5 mm/s on average, and its quadrupole couplings missed 83 measured ones of various elements, three of them Sb's, by 10% in the median."}, "notes": ["The parameters are for atoms at rest. Velocities are for the γ ray of 37.13 keV. The coupling is eQVzz, for the ground level's tabulated quadrupole moment Q of −543 mb (Stone, IAEA, INDC(NDS)-0833, 2021).", "The isomer shift is against InSb, from the density at the nucleus by a straight line that is fitted to the measured shifts of 16 sites. In our tests that line put InSb itself at +0.47 mm/s, and not at zero. How well it ranks similar crystals hasn't been tested.", "Spin–orbit coupling is left out, which can move the gradients at and beside Sb. In our tests it moved some heavy elements' by next to nothing, and Bi's in Bi₂Se₃ by over half."], "values": {"sites": {"Sb": {"isomer_shift_mm_per_s": 1.74, "quadrupole_coupling_mm_per_s": -2.02, "Vzz_1e21_V_per_m2": 4.62, "asymmetry": 0, "Vzz_axis": "along c"}}}, "structure": {"cell": {"a": 4.871, "c": 4.951}, "sites": [["Ca", "1a", 0, 0, 0], ["Y", "2e", 0, 0.5, 0.5], ["C", "1b", 0, 0, 0.5], ["Sb", "1c", 0.5, 0.5, 0]], "relaxed_in": "r²SCAN", "starting_structure": "a calculated one from the Alexandria database"}, "ground_state": {"method": "r²SCAN", "program": "dft", "energy_above_hull_meV_per_atom": 87, "magnetic_order": "none"}, "notes_on_the_results": {"notes": ["By Löwdin's projections, Sb's valence shell holds 1.54 s and 3.97 p electrons, of which the p orbital along the axis of Vzz holds 1.29 electrons, and the two across it 1.34 each on average. These counts move charge from anions to cations, so they compare only between sites with like neighbours, and to about 0.03 electron. In our tests an imbalance of under 0.2 electron followed the gradient poorly. In a few test crystals an s electron was worth about −19 mm/s of shift, and a p electron +1."]}, "run_times": {"this_property": ["r²SCAN single point with electric field gradients, 2 runs (5 atoms): 18 s (3,380 k-points) and 18 s (1,568 k-points) on 4 vCPUs.", "r²SCAN single point (5 atoms, 686 k-points): 7 s on 4 vCPUs (AMD EPYC).", "Together these used 2.9 vCPU-minutes."]}}